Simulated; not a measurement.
{"formula": "AuSnTe", "space_group": "P2_13", "property": "electric field gradients and quadrupole couplings", "method": {"name": "r²SCAN+rVV10", "program": "dft", "known_error": "These runs use's own PAW data, which differ from the ground state's."}, "notes": ["The gradients are for atoms at rest. Vzz is the tensor's principal value of largest size. A coupling is the size of eQVzz/h, for the isotope's tabulated quadrupole moment Q (Stone, IAEA, INDC(NDS)-0833, 2021).", "Spin–orbit coupling is left out, which can move the gradients at and beside Au, Sn and Te. In our tests it moved some heavy elements' by next to nothing, and Bi's in Bi₂Se₃ by over half."], "caution": "Some of these results are doubtful; see the notes after them.", "structure": {"cell": {"a": 6.768}, "sites": [["Au", "4a", 0.259, 0.259, 0.259], ["Sn", "4a", 0.8714, 0.8714, 0.8714], ["Te", "4a", 0.6219, 0.6219, 0.6219]], "relaxed_in": "r²SCAN+rVV10", "starting_structure": "a guess, made by putting other elements into another crystal's structure, and relaxing or resizing it with learned potentials"}, "values": {"sites": {"Au": {"Vzz_1e21_V_per_m2": -2.43, "asymmetry": 0.0, "Vzz_axis": "along ⟨111⟩", "isotope": "197Au", "quadrupole_coupling_size_MHz": 32.2, "highest_NQR_line_MHz": 16.1}, "Sn": {"Vzz_1e21_V_per_m2": 8.96, "asymmetry": 0.0}, "Te": {"Vzz_1e21_V_per_m2": -10.1, "asymmetry": 0.0}}}, "ground_state": {"method": "r²SCAN+rVV10", "program": "dft", "energy_above_hull_meV_per_atom": 0, "magnetic_order": "none"}, "notes_on_the_results": {"notes": ["At Au, a coarser mesh of k-points changes the gradient by 7%.", "Among the atoms of Au, Vzz lies along 4 different directions.", "By Löwdin's projections in the DFT code, Au's d orbitals hold 9.58 electrons, and dxy + dx²−y² − (dxz + dyz)/2 − dz² is −0.02, with z along the axis of Vzz. These counts move charge from anions to cations, so they compare only between sites with like neighbours, and to about 0.03 electron. A positive imbalance makes Vzz more positive, but uneven p orbitals, which aren't counted, often outweigh it.", "The gradient at Au is less sure than the known error says. Those of linear gold(I) were 11 to 38% too small, and those of square-planar gold(III) up to 1.9 mm/s off, most of all where the measured one is near zero.", "At Sn and Te, a coarser mesh of k-points may change the gradient by up to a quarter, or by 0.04 × 10²¹ V/m² where it is small.", "The remaining notes are on the crystal's structure and ground state.", "Learned potentials relaxed some other structures of this formula and put them higher, and DFT didn't calculate them, so one may still be lower."]}, "run_times": {"this_property": ["r²SCAN+rVV10 single point with electric field gradients (12 atoms, 686 k-points): 84 s on 4 vCPUs (Intel Xeon).", "r²SCAN+rVV10 single point with electric field gradients on a coarser k-mesh as a check (12 atoms, 432 k-points): 53 s on 4 vCPUs (Intel Xeon).", "r²SCAN+rVV10 single point (12 atoms, 432 k-points): 20 s on 16 vCPUs (Intel Xeon).", "Together these used 14 vCPU-minutes."]}}